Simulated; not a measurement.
{"formula": "Y(CN2)F", "space_group": "P2_1/m", "property": "large polarons", "method": {"name": "r²SCAN, by Fröhlich's model and Feynman's solution of it, from the band masses, the Born charges and the vibrations at Γ", "program": "dft", "known_error": "In our tests on six simple semiconductors and halides, the electrons' coupling lay within 20% of the value that follows from measurements in five (listed by Devreese, arXiv:cond-mat/0004497) and was half of it in CuCl (whose measured phonon we took from memory), and holes, edges of d or f bands and compounds of Pb, Bi or Po weren't tested."}, "notes": ["Masses are in electron masses, at the polar phonons' energy from each band edge, and α is the Fröhlich coupling. The model leaves out short-range forces, which can trap a carrier whatever its α.", "Here k is in the reciprocal vectors of the cell that is given.", "The remaining notes are on the crystal's structure and ground state.", "The gap in r²SCAN is typically 20 to 30% too narrow, by our tests."], "values": {"electron_frohlich_coupling": 3.13, "electron_polaron_binding_meV": 197, "electron_polaron_mass_m_e": 2.7, "hole_frohlich_coupling": 3.28, "hole_polaron_binding_meV": 197, "hole_polaron_mass_m_e": 2.8, "mean_longitudinal_polar_phonon_meV": 60}, "structure": {"cell": {"a": 5.421, "b": 3.504, "c": 6.452, "beta": 97.38}, "sites": [["Y", "2e", 0.1443, 0.25, 0.2687], ["C", "2e", 0.3517, 0.25, 0.8318], ["N", "2e", 0.1381, 0.25, 0.8803], ["N", "2e", 0.5595, 0.25, 0.7831], ["F", "2e", 0.8346, 0.25, 0.4867]], "relaxed_in": "r²SCAN", "starting_structure": "a calculated one from the Alexandria database"}, "ground_state": {"method": "r²SCAN", "program": "dft", "energy_above_hull_meV_per_atom": 12, "magnetic_order": "none"}, "notes_on_the_results": {"notes": ["ε∞ is 3.81 and ε₀ is 10.6, and 1/ε∞ − 1/ε₀, as a mean over directions, is 0.172. The longitudinal polar modes that screen most lie between 42 and 85 meV.", "Electrons, at the zone-boundary point k = (0.5, 0, 0): the conductivity mass is 1.2, and α uses ⟨√m⟩² = 1.4. Summed over the polar modes, α is 3.13, and with a mean phonon of 60 meV the length √(ħ/2mω) is 6.7 Å. The polaron is bound by 197 meV, and its mass is 2.7. With the band's anisotropy, the coupling adds to the polaron's mass, to first order, as α = 3.72 would in a round band. By direction and band, the masses run from about 0.67 to 3.0 or more, so one mass stands for them only roughly.", "Holes, at the zone-boundary point k = (0.5, 0, −0.5): the conductivity mass is 0.91, and α uses ⟨√m⟩² = 1.3. Summed over the polar modes, α is 3.28, and with a mean phonon of 57 meV the length √(ħ/2mω) is 7.2 Å. The polaron is bound by 197 meV, and its mass is 2.8. With the band's anisotropy, the coupling adds to the polaron's mass, to first order, as α = 4.66 would in a round band. By direction and band, the masses run from about 0.42 to 110 or more, so one mass stands for them only roughly. Many carriers would lie further from the edge than the band was followed, so the conductivity mass and the polaron's mass are rough. At 0.49 Å⁻¹ from this edge the band is still within 0.01 eV of it, so these carriers' values are rough.", "Each band within 0.12 eV of an edge is calculated out to 0.4 Å⁻¹ from it, and interpolated smoothly between the calculated directions. The conductivity mass is from the carriers' mean squared speed in those bands, by Boltzmann's weights. Their kT is set to two fifths of the phonons' energy, so that a parabolic band's current would be carried at that energy.", "For the coupling and the range of masses, a band is taken as a parabola in each direction, which understates α and the polaron's mass where it flattens further out. Where it doesn't reach the phonons' energy, the parabola is fitted where it comes nearest to that, and is rough. In the coupling, a split-off band counts by its Boltzmann factor at 300 K, or is left out if it's over 0.04 eV away and flat in some direction. A polaron's mass is the conductivity mass times the factor that Feynman's whole solution gives for the ellipsoid that best fits its band."]}, "run_times": {"this_property": ["r²SCAN DFPT Γ-point phonons, permittivity and Born charges with their ground state (10 atoms, 80 k-points, further k-points of its own for the field's response): 14 s on 16 vCPUs (AMD EPYC).", "r²SCAN single point with band energies, 2 runs (10 atoms, 80 k-points, bands at 105 k-points): 14 s each on 4 vCPUs (Intel Xeon).", "r²SCAN single point with band energies (10 atoms, 80 k-points, bands at 169 k-points): 11 s on 4 vCPUs (Intel Xeon).", "Together these used 6.3 vCPU-minutes."]}}